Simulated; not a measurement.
{"formula": "Hf6RhAs2", "space_group": "P-62m", "property": "optical response and colour of a metal", "method": {"name": "r²SCAN", "program": "dft", "known_error": "In our tests on 21 metals, its reflectance near 633 nm missed the measured one by 4 percentage points in the median, but by 19 to 28 in copper, TiN and AuAl₂, and in an earlier test by 38 in VN."}, "notes": ["The spectrum is that of independent particles, without local fields or spin–orbit coupling. The free electrons' damping isn't calculated, but taken as 0.1 eV. The transitions between bands are smeared by 0.1 eV, and their lifetimes, which would smooth peaks and dips, are left out.", "A reflectance is a flat surface's at normal incidence, and the colour is that of its mirror reflection in daylight. They and ε are means over polarisations. The film is free-standing and has that mean ε, and the sunlight is AM1.5G. The sphere is far smaller than the wavelength, and a value for a range is a mean over photon energy.", "The lowest plasmon is taken as the first energy at which ε₁ rises through zero with an ε₂ under 2, or under 5 if that zero is sharp. The strongest peak of energy loss can lie far higher. Over 8 eV ε₁ often grazes zero, so the plasmon can be many eV wide, and another zero could have counted. Its energy hasn't been tested against measurement."], "structure": {"cell": {"a": 7.517, "c": 3.537}, "sites": [["Hf", "3f", 0.4105, 0, 0], ["Hf", "3g", 0.7439, 0, 0.5], ["Rh", "1a", 0, 0, 0], ["As", "2d", "1/3", "2/3", 0.5]], "relaxed_in": "r²SCAN", "starting_structure": "a calculated one from the Open Quantum Materials Database"}, "values": {"unscreened_plasma_energy_of_free_electrons_eV": 3.67, "least_unscreened_plasma_energy_over_polarisations_eV": 2.2, "polarisation_of_plasmon_and_onset": "along c", "lowest_plasmon_eV": 18.75, "interband_onset_eV": null, "reflectance_percent": {"450 nm": 51, "550 nm": 52, "633 nm": 59, "650 nm": 60}, "permittivity_at_633_nm": {"ε1": -2.1, "ε2": 26}, "interband_ε2": {"0.5 eV": 39, "0.75 eV": 33, "1 eV": 30, "1.25 eV": 26, "1.5 eV": 29, "2 eV": 24, "3 eV": 14, "5 eV": 11}, "plasmonic_quality_−ε1/ε2_at_633_nm": 0.08, "colour_CIELAB": {"L*": 78, "a*": 3, "b*": 3, "C*": 4}, "sunlight_absorbed_by_an_opaque_piece_percent": 44, "daylight_through_a_10_nm_film_percent": 22, "width_of_hyperbolic_range_eV": 0.0, "absorption_of_a_small_sphere_in_water_um2_per_um3": {"400 to 700 nm": 14, "700 to 1350 nm": 4.0}, "mean_interband_ε2_from_800_to_2500_nm": 30}, "ground_state": {"method": "r²SCAN", "program": "dft", "energy_above_hull_meV_per_atom": 32, "magnetic_order": "none"}, "notes_on_the_results": {"notes": ["The free electrons' plasma energy is 3.67 eV (2.2 across c and 5.5 along c). The plasmon is given for light polarised along c, where the crystal conducts best. That polarisation's ε₁ first rises through zero at 1.28 eV, but with an ε₂ of 26 that is too damped to count as a plasmon. The lowest zero that is sharp, or has little loss, is the plasmon at 18.75 eV.", "Up to 8 eV, the mean ε₂ of the transitions between bands has a local peak of 32 at 1.7 eV. For light polarised along c, the ε₂ of the transitions between bands is already over 1 at 0.3 eV, the lowest energy that is looked at, so no onset is given. A clear window, in which it stays under 1 just above the plasmon, is looked for only where the plasmon lies under 5 eV.", "At 633 nm, depending on the polarisation, it reflects 58% across c and 62% along c, a contrast of 5 points by the unrounded values.", "The absorption of a small sphere of it in water has no strong, clear peak between 0.5 and 5 eV, but rises to 42 μm² per μm³ by 5 eV. The sphere's plasmon needs ε₁ near −3.5 and a small ε₂.", "From 1.98 eV to 3.50 eV, ε₁ is negative for one polarisation and positive for another, and that is the widest of several such stretches. But to count as hyperbolic it has to be larger in size than ε₂ in both, and no such range is 0.05 eV wide. Within that stretch it comes nearest at 2.46 eV, where ε is 4.4 + 19i across c and −4.6 + 20i along c."]}, "run_times": {"this_property": ["r²SCAN single point with independent-particle optics (9 atoms, 432 k-points, 190 bands, k·p interpolation between the k-points): 5.5 min on 4 vCPUs (Intel Xeon)."]}}